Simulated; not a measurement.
{"formula": "C6H6CaCl2N2O", "space_group": "Pc", "property": "piezoelectric response", "method": {"name": "r²SCAN+rVV10, from the Berry phases and stresses of strained cells, the Born charges and the vibrations at Γ, at 0 K, with the response to a field in r²SCAN", "program": "dft", "known_error": "In our tests of r²SCAN on three crystals like wurtzite, d₃₃ was 2 to 20% from the measured one, and a soft crystal's coefficients, or those whose electrons' and atoms' parts largely cancel, can be much further off."}, "notes": ["The H nuclei's zero-point motion is left out, and can change the response greatly where a hydrogen bond is short or a group of atoms turns easily.", "The coefficients are the independent ones of one domain, in Voigt's notation, with x along a and y in the plane of a and b. e is for a held strain, and d for a free crystal. Both change sign in the inverted crystal.", "The remaining notes are on the crystal's structure and ground state.", "The gap in r²SCAN+rVV10 is typically 20 to 30% too narrow, by our tests."], "caution": "Some of these results are doubtful; see the notes after them.", "structure": {"cell": {"a": 3.883, "b": 8.152, "c": 14.905, "beta": 98.07}, "sites": [["Ca", "2a", 0.004, 0.073, -0.0036], ["C", "2a", -0.0424, 0.4516, 0.3148], ["C", "2a", 0.0192, 0.2203, 0.7849], ["C", "2a", 0.0512, 0.4973, 0.7328], ["C", "2a", 0.0762, 0.3296, 0.7166], ["C", "2a", 0.152, 0.2593, 0.6295], ["C", "2a", 0.9078, 0.4307, 0.8789], ["O", "2a", 0.0848, 0.1125, 0.6121], ["N", "2a", 0.2874, 0.3566, 0.5717], ["N", "2a", 0.9439, 0.2692, 0.8654], ["H", "2a", 0.0411, 0.0894, 0.7742], ["H", "2a", 0.0942, 0.4123, 0.1823], ["H", "2a", 0.3587, 0.4747, 0.5855], ["H", "2a", 0.3495, 0.304, 0.5141], ["H", "2a", 0.8371, 0.4655, 0.9442], ["H", "2a", 0.9245, 0.3229, 0.3291], ["Cl", "2a", 0.4656, 0.1037, 0.4114], ["Cl", "2a", 0.5446, 0.2603, 0.0727]], "relaxed_in": "r²SCAN+rVV10", "starting_structure": "a measured one from the Crystallography Open Database"}, "values": {"largest_longitudinal_e_C_per_m2": 0.08, "largest_longitudinal_d_pC_per_N": null, "largest_shear_d_pC_per_N": null, "size_of_hydrostatic_d_pC_per_N": 2.6, "largest_longitudinal_g_mV_m_per_N": null, "largest_thickness_coupling_k2_percent": 0.7, "largest_shear_thickness_coupling_k2_percent": 0.6, "largest_clamped_film_e31f_C_per_m2": 0.08, "largest_harvesting_figure_GPa": 0.19, "e_C_per_m2": {"e11": 0.0, "e12": -0.04, "e13": -0.04, "e15": 0.02, "e24": 0.0, "e26": 0.01, "e31": 0.02, "e32": 0.11, "e33": 0.05, "e35": -0.02}, "d_pC_per_N": null, "elastic_constants_GPa": {"C11": 26.3, "C12": 10.1, "C13": 6.9, "C22": 34.0, "C23": 15.2, "C33": 21.9, "C44": 10.6, "C55": 4.0, "C66": 3.6, "C15": -0.2, "C25": -1.9, "C35": -3.0, "C46": -2.8}}, "ground_state": {"method": "r²SCAN+rVV10", "program": "dft", "energy_above_hull_meV_per_atom": 167, "magnetic_order": "none"}, "notes_on_the_results": {"notes": ["The longitudinal e is largest in size along (x, y, z) = (−0.52, 0.00, 0.85), at +0.08 C/m². Of that, −0.01 comes from the electrons with the atoms held, and +0.09 from the atoms' shifts, to which the vibration at 655 cm⁻¹ (65% C, 21% N and 10% H, by kinetic energy) gives +0.06.", "A plate's most nearly longitudinal thickness vibration has a coupling k² of up to 0.7%, with the plate's normal along (x, y, z) = (−0.55, 0.00, 0.84). Along it, the static permittivity with the cell held is 4.4, and the stiffness against stretching is 23 GPa. A shear thickness vibration's k² is up to 0.6%, with the normal along (x, y, z) = (−0.94, 0.00, 0.34). Its motion is along (x, y, z) = (0.23, 0.00, 0.97), with an e of 0.04 C/m² in size and a stiffness at zero field of 7.0 GPa. The static permittivity along that normal is 4.3.", "In a film that its substrate holds in the plane, the transverse coefficient e₃₁,f, which is the charge on its faces for a stretch in the plane, is up to 0.08 C/m² in size, with the film's normal along (x, y, z) = (0.10, 0.00, 0.99). With that normal, e₃₁,f is +0.08 C/m² for a stretch along (x, y, z) = (0.00, 1.00, 0.00), against +0.02 for one across that. Of the +0.08, +0.08 comes from the electrons with the atoms held, and 0.00 from the atoms' shifts. The harvesting figure e₃₁,f²/ε is up to 0.19 GPa, with the normal along (x, y, z) = (0.13, 0.00, 0.99), where the film's relative permittivity is 4.0.", "The strain coefficients d are too unsure to count one by one, since together they would change by more than a quarter with C₁₁, C₂₂, … C₆₆ each 1 GPa stiffer and the vibrations stiffer by their likely error. Most of that change comes from the vibrations, the lowest of which is at 28 cm⁻¹. So stiffened, the largest longitudinal d would be 2.0 pC/N, a plate's largest voltage coefficient g would be 51.5 mV m/N and the largest shear coefficient would be 5.0 pC/N. The hydrostatic coefficient, which is the polarisation that an equal pressure on all sides gives, is less sensitive, and is 2.6 pC/N in size.", "Those oversensitive figures came out as follows: the largest longitudinal d 3.0 pC/N, a plate's largest g 75.8 mV m/N and the largest shear coefficient 6.7 pC/N.", "The lowest vibration at Γ, at 28 cm⁻¹, is too near zero to tell whether the crystal would distort."]}, "run_times": {"this_property": ["r²SCAN+rVV10 finite-difference Γ-point phonons with their ground state (36 atoms, 20 k-points): 5.7 min on 16 vCPUs (AMD EPYC).", "r²SCAN DFPT permittivity and Born charges with their ground state (36 atoms, 20 k-points, further k-points of its own for the field's response): 24 s on 16 vCPUs (Intel Xeon).", "r²SCAN+rVV10 single point with Berry-phase polarisation, 9 runs (36 atoms, 42 k-points): 7 to 30 s each on 16 vCPUs, summing to 2.3 min.", "Together these used 2.2 vCPU-hours."]}}